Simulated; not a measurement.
{"step": "AlH(CH3)2* → AlH(CH3)* + CH3*", "covered_by": "CO*, 6 in the cell, or 6.6 a nm²", "face": "CoAl(110)", "about": "Part of a network of reactions for the thermal atomic layer deposition of CoAl on itself. The slab was cut from the crystal at rev-vdW-DF2's lattice (a = 2.839 Å), and is 6.2 Å thick, with its lowest 50% of atoms held and Al and Co outermost. It's the face that NiAl and RhAl have lowest in rev-vdW-DF2, and its surface energy is 5% above that of CoAl's own lowest, (210), at the middle of the film's range of chemical potentials. In rev-vdW-DF2's tests of this slab with Cl, CO and an adatom, a finer k-mesh than the energies' moved an energy of adsorption by up to 0.02 eV (0.8%), a wider cell (where the site was the same) by 0.006 eV (0.3%), and more held layers by 0.04 eV (1.9%), where the percentages are of those energies' mean size. The clean slab has no moment in rev-vdW-DF2, but r²SCAN+rVV10 has a magnetic state that is 41 meV an atom lower, which isn't used.", "method": "Plane-wave PAW DFT in our DFT code. rev-vdW-DF2 made the structures and vibrations, from starts that learned potentials proposed, and r²SCAN+rVV10, optB88-vdW and RPBE are single points on those structures. optB88-vdW is close kin to rev-vdW-DF2, so their agreement shows little. RPBE has no dispersion, so it binds large fragments too weakly, to the slab and to each other. A star marks what is adsorbed. Energies are electronic, with no zero-point energy unless they say so. PET-MAD ran with D3 dispersion. The slab is Al32Co32, with its lowest 32 atoms held, in a cell of 0.91 nm² by 25 Å, with a dipole correction. Its k-mesh is 2×2 shifted for structures and 3×3 shifted for energies, which are extrapolated from a Gaussian smearing of 0.2 eV. Each energy had a search for lower electronic states. rev-vdW-DF2's also tested for a magnet, and the other methods have spin only where it found one. In a bond or a structure the slab's atoms are marked (s) and the layer's (l), and z is from the slab's highest atom under the layer alone. Atoms count as bonded within 1.22 times the sum of their covalent radii plus 0.1 Å, and hollows of different stacking aren't told apart. Wavenumbers are with the slab held still, so by the reduced mass the stretch of a bond to one of its atoms is too low, by up to about half where that atom is much the lighter. The layer is held still too, so the stretch of a heavy atom's bond to one of its light atoms can be several times too low. The layer's copies are spectators, and whatever the equation names is added to them. Every structure has that same count, which stay whole on the slab but are arranged anew, and its energy is taken against the layer alone, as its own search arranged it, which needn't be the lowest way. What is added can squeeze the spectators into the rest of a small cell, which can cost more than on a wide face at this coverage. Only a metal atom that is added, bare or in a complex, may bond to spectators, and not if one of its ligands is their like. Any other bond to one counts as another species, and so as another step. Whether such a layer would form, or last at a process's temperature, isn't tested here. Each reactant and product is at its lowest found, in a cell of its own with the whole layer. But AlH(CH3)2* was sought by landing the free molecule, so a lower form may lie behind a barrier. A path may pass through such a form, and the values still count from the given one.", "the_layer_alone_in_rev-vdW-DF2": {"copies_by_their_bonds": {"C to 1 Co": 6}}, "search": "The learned potential PET-MAD began 18 scans and 40 guesses with the bonds half made, tried tops in 112 further arrangements of the spectators, and refined the lowest. DFT tried 2 of its lowest paths, and a lower one may exist. Moves between sites, of the spectators too, are taken to be faster than the step.", "known_errors": ["Against 15 barriers of small molecules on Ru, Rh, Ir and NiAl, derived from measurements (three are those of functionals that match molecular beams, one of them RPBE), the mean absolute error was 0.41 eV (46% of the mean size) in rev-vdW-DF2, 0.50 (55%) in r²SCAN+rVV10, 0.35 (39%) in optB88-vdW and 0.16 (18%) in RPBE. On average rev-vdW-DF2 put the 7 from the gas 0.56 eV (77%) too low, the 5 splittings on the surface 0.29 eV (31%) too low and the 3 recombinations 0.28 eV (22%) too high. In rev-vdW-DF2, 29 differences between them of over 0.2 eV (0.87 on average) were 58% off, and 86% had the right sign. So rev-vdW-DF2 missed our pass mark (0.2 eV and 25%, with differences under 50% off and 85% right in sign). RPBE met it. Trends between faces are barely tested. No measured case had a halogen, a precursor or a large ligand, or was on Mo or a silicide.", "In all 26 whole reactions that were checked against tabulated enthalpies (of metal halides, carbonyls and RuO₄), all four methods put the way from the gaseous precursor to the film too far uphill, by a mean 1.6 to 1.9 eV a molecule (47% to 57% of the mean size). Their spread doesn't show this error, and how it's shared among the steps is unknown.", "That check is of clean faces. Among spectators only two values were checked, water's binding among O on Ru and CO's barrier to burning among O on Rh (with 0.44 of a layer, against the measured 0.5), and the mean absolute error was 0.18 eV (20% of the mean size) in rev-vdW-DF2, 0.33 (37%) in r²SCAN+rVV10, 0.18 (21%) in optB88-vdW and 0.27 (30%) in RPBE. These are too few for a pass.", "A lower arrangement may exist. A fragment that is no step's reactant has seldom had such a start.", "Of 161 random states and tops on covered faces, a search twice as long from another seed found one lower by over 0.1 eV for 29 (18%), by 1.12 eV at most, and only a higher one for 25. It found one for 1 of the 2 that had none.", "In 14 random cases with no spin in the narrower cells, VASP's r²SCAN+rVV10 gave the saddles' heights over their two ends within 0.008 eV of this program's on average (1.0% of their mean size), and 0.04 eV at worst."], "outcome": "The top is a saddle that was converged on DFT's forces, with a negative curvature along its mode. DFT relaxations from its two sides gave the structures before and after it. Those could stop at 0.05 eV/Å, so either may be a shelf and no true minimum.", "top_above_the_reactants_eV": {"covered": {"rev-vdW-DF2": 0.76, "r²SCAN+rVV10": 0.81, "optB88-vdW": 0.8, "RPBE": 0.77, "range": "0.05 eV, 6% of their mean size (0.05 eV without RPBE)"}}, "top_above_the_free_molecule_eV": {"covered": {"rev-vdW-DF2": -1.22, "r²SCAN+rVV10": -1.58, "optB88-vdW": -1.16, "RPBE": 0.11, "range": "1.69 eV, 166% of their mean size (0.42 eV without RPBE)", "signs": "differ, but only by RPBE's"}}, "top_above_the_products_eV": {"covered": {"rev-vdW-DF2": 1.1, "r²SCAN+rVV10": 1.41, "optB88-vdW": 1.0, "RPBE": 0.97, "range": "0.44 eV, 39% of their mean size (0.41 eV without RPBE)"}}, "reaction_energy_eV": {"covered": {"rev-vdW-DF2": -0.34, "r²SCAN+rVV10": -0.6, "optB88-vdW": -0.2, "RPBE": -0.2, "range": "0.40 eV, 119% of their mean size (0.40 eV without RPBE)", "signs": "agree"}, "clean": {"rev-vdW-DF2": -0.62, "r²SCAN+rVV10": -0.85, "optB88-vdW": -0.47, "RPBE": -0.44}}, "entrance": "PET-MAD pressed the molecule through the layer onto the slab and lifted it off in several ways, and DFT relaxed only the highest point of the lowest one or two, with the height of its centre held and springs that keep its bonds from stretching far, which can raise it. A point whose layer then moved by over 0.8 Å is passed over, so the easiest way in may be lower. It lay 5.4 Å from the slab, and at -0.19 eV against the free molecule in rev-vdW-DF2. So no clear barrier over the gas was seen, but the potential may hide one further in.", "rates": {"about": "By transition-state theory, at kT/h over the highest in free energy of the top and the two sides, with no tunnelling, diffusion or count of equivalent paths. Where two fragments meet, a constant is per site, and is to be multiplied by both coverages. The adsorbate's atoms vibrate harmonically on a rigid slab, with imaginary modes and those under 50 cm⁻¹ raised to that, which understates the entropy of what is loosely bound. They leave out the layer's own vibrations and the entropy of its arrangements.", "°C": [200, 300, 400], "forward": {"rev-vdW-DF2_zero_point_change_to_the_top_eV": -0.01, "rev-vdW-DF2_prefactor_over_the_top_at_300_°C_per_s": "6.4e+11", "log10_rate_constant_per_s": {"rev-vdW-DF2": [3.8, 5.2, 6.2], "r²SCAN+rVV10": [3.3, 4.8, 5.8], "optB88-vdW": [3.4, 4.9, 5.9], "RPBE": [3.7, 5.1, 6.1], "range": [0.5, 0.4, 0.4], "range_without_RPBE": [0.5, 0.4, 0.4]}}, "backward": {"rev-vdW-DF2_zero_point_change_to_the_top_eV": 0.02, "rev-vdW-DF2_prefactor_over_the_top_at_300_°C_per_s": "2.1e+12", "log10_rate_constant_per_s": {"rev-vdW-DF2": [0.4, 2.5, 3.9], "r²SCAN+rVV10": [-2.9, -0.3, 1.6], "optB88-vdW": [1.4, 3.3, 4.7], "RPBE": [1.7, 3.6, 4.9], "range": [4.6, 3.9, 3.3], "range_without_RPBE": [4.3, 3.6, 3.1]}}, "from_the_gas": {"about": "Of an ideal gas that is trapped at every collision, and then either leaves or takes this step, on 15 sites a nm². It assumes a free way to where the path begins, which may be a ready hole in the layer, so the real chance may be orders of magnitude lower.", "collisions_per_site_and_s_at_10_Pa": [11000.0, 9600.0, 8900.0], "log10_chance_per_collision_if_the_way_in_is_free": {"rev-vdW-DF2": [0.0, 0.0, 0.0], "r²SCAN+rVV10": [0.0, 0.0, 0.0], "optB88-vdW": [0.0, 0.0, 0.0], "RPBE": [-7.7, -7.3, -7.0], "range": [7.7, 7.3, 7.0], "range_without_RPBE": [0.0, 0.0, 0.0]}}}, "in_rev-vdW-DF2": {"apart": {"AlH(CH3)2*": "Al to 2 Al and 2 Co; H to 1 Co", "AlH(CH3)*": "Al to 2 Al and 2 Co; H to 1 Co", "CH3*": "C to 1 Al and 2 Co"}, "along_the_path": {"before": {"eV_against_the_top_on_the_structures_mesh": -0.55, "parting_Al1–C2_Å": 2.1, "bonded": "Al to 2 Al and 2 Co; C to 1 Co; H to 1 Co"}, "top": {"eV_against_the_top_on_the_structures_mesh": 0.0, "parting_Al1–C2_Å": 2.85, "bonded": "Al to 2 Al and 2 Co; C to 1 Al; H to 1 Co"}, "after": {"eV_against_the_top_on_the_structures_mesh": -0.26, "parting_Al1–C2_Å": 3.47, "bonded": "Al to 2 Al and 2 Co; C to 1 Al; H to 1 Co"}}, "at_the_top": {"bonds_to_the_slab_Å": {"Al1–Co(s)": [2.34, 2.42], "Al1–Al(s)": [2.7, 3.04], "C2–Al(s)": [2.11], "H10–Co(s)": [1.55]}, "own_bonds_Å": {"Al1–C6": 1.94, "Al1–H10": 1.9}, "bader_charge_e": 0.07, "bader_charges_e": {"Al1": 1.79, "C2": -0.65, "C6": -0.75}, "work_function_eV": {"the_layer_alone": 5.87, "with_it": 5.35}, "moment_of_the_cell_μB": 0.16, "wavenumbers_cm-1": "38i 69 100 111 154 190 204 244 343 379 416 427 640 648 663 669 849 1143 1183 1381 1388 1391 1420 1691 2883 2934 2964 3013 3018 3020", "to_the_nearest_spectators_Å": ["H10–C(l) 2.57", "H5–C(l) 2.68", "C2–C(l) 2.94"], "structure_Å": "Al1 0.00 0.00 1.89; C2 2.71 0.79 2.24; H3 2.63 -0.25 2.59; H4 1.88 1.39 2.65; H5 3.60 1.22 2.76; C6 -0.30 0.07 3.80; H7 0.42 -0.57 4.34; H8 -0.21 1.10 4.20; H9 -1.32 -0.29 4.03; H10 -0.20 -1.81 1.35; Al(s) -1.43 1.15 -0.10; Al(s) 1.92 -1.22 -0.12; Co(s) 0.99 1.06 -0.05; Co(s) -0.55 -1.22 -0.04; Al(s) 3.46 1.08 0.29; C(l) -2.15 -3.44 1.71; C(l) 6.05 1.05 1.70; C(l) 2.38 3.66 1.67"}}, "notes": ["On the clean face's lowest proposed path DFT found no saddle, as it only falls towards the products, so there is no top to compare."], "doubts": ["Some of these results are doubtful; see the notes after them."], "notes_on_the_results": {"doubts": ["In rev-vdW-DF2 1 of 3 starts of AlH(CH3)2* on the clean face didn't stay as they were. The lowest of those became Al(CH3)* + CH3* + H*, 0.41 eV below the given state, which may be short-lived.", "On PET-MAD 37 of 112 starts of AlH(CH3)2* on the clean face broke up, so it may split as it lands. Its state is only the lowest that stayed whole.", "The top has a moment, but r²SCAN+rVV10 would make the whole slab a magnet. So that method ran without spin, and its energy includes rev-vdW-DF2's change with spin, of -0.00 eV."]}, "run_times": ["a search for a fragment's layers with the learned potential PET-MAD (92 atoms): 2,304 s on 16 vCPUs (AMD EPYC).", "anneals by molecular dynamics, and relaxations with a learned potential, and not DFT (76 atoms): 90 s on one shared H100.", "relaxations with a learned potential, and not DFT (76 atoms): 2 s on one shared H100.", "rev-vdW-DF2 relaxation of a slab in our DFT code, 5 runs (76 atoms): 61 to 476 s each on 16 vCPUs (AMD EPYC, Intel Xeon).", "rev-vdW-DF2 single point on a slab in our DFT code, with a search for lower electronic states, 5 runs (76 to 86 atoms): 32 to 633 s each on 16 vCPUs (AMD EPYC, Intel Xeon).", "a search for a fragment's poses with the learned potential PET-MAD (74 atoms): 850 s on 16 vCPUs (AMD EPYC).", "a search for a step's saddles with the learned potential PET-MAD, 2 runs (74 to 86 atoms): 944 to 1,713 s each on 16 vCPUs (AMD EPYC).", "a search for a fragment's poses among spectators with the learned potential PET-MAD (86 atoms): 630 s on 16 vCPUs (AMD EPYC).", "rev-vdW-DF2 search for a saddle and its ends in our DFT code, with the learned potential PET-MAD choosing the steps (86 atoms): 831 s on 16 vCPUs (Intel Xeon).", "r²SCAN+rVV10 single point on a slab in our DFT code, with a search for lower electronic states, 2 runs (76 to 86 atoms): 90 to 130 s each on 16 vCPUs (AMD EPYC).", "optB88-vdW single point on a slab in our DFT code, with a search for lower electronic states, 2 runs (76 to 86 atoms): 195 to 1,305 s each on 16 vCPUs (Intel Xeon).", "RPBE single point on a slab in our DFT code, with a search for lower electronic states, 2 runs (76 to 86 atoms): 26 to 618 s each on 16 vCPUs (AMD EPYC, Intel Xeon).", "rev-vdW-DF2 force constants of an adsorbate by finite differences in our DFT code, 2 runs (86 atoms): 562 to 700 s each on 16 vCPUs (Intel Xeon)."]}